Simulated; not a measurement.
{"property": "XPS core-level shifts at a defect", "host": "4H-SiC", "formula": "SiC", "space_group": "P6_3mc", "defect": "B on a site of C next to F on a site of C", "symbol": "B_C–F_C(+2)", "charge": 2, "series": ["Core-level shifts of B in 4H-SiC", "Core-level shifts of F in 4H-SiC", "Core-level shifts of the host's atoms around a guest on a site of C next to F on a site of C in 4H-SiC"], "method": "Every value is calculated by DFT, and not measured, in the plane-wave PAW program VASP 6.6.1. The cell has 160 sites, on a lattice from r²SCAN in our DFT code, with one mean-value k-point, a cutoff of 410 eV and the PAW files B_GW, C, F and Si_GW. The start is the lowest state of this charge in an earlier search of many sites, shapes and spins, in r²SCAN and HSE06. Its relaxation is in the meta-GGA r²SCAN, as a closed shell. That state's bonds, charges and core levels are used to choose at most three atoms, within 5.5 Å of the defect. On that structure, r²SCAN, the screened hybrid HSE06 and the GGA PBEsol give each one's binding energy as the difference of two total energies (ΔSCF), without and with a whole core hole. Its electron leaves the cell, the valence electrons relax, and the atoms and the other core electrons are held. The hole has no spin, and there is no spin–orbit coupling. Such an energy holds a constant of the PAW file, so only its shift is given, from a reference in the same supercell. Our own code aligns each cell with the perfect one by its far atoms' core levels, and takes out the potential of a charged defect's images, as Kumagai and Oba's point charges (Phys. Rev. B 89, 195205) in the crystal's calculated static permittivity. Bader charges are from critic2, with the smooth valence density summed in the whole density's basins, so they can differ from all-electron ones. The warm-ups start from neutral atoms' density, which in a charged cell draws a harmless warning from VASP's mixer (BRMIX).", "definitions": "A positive shift is to a higher binding energy. It's that between two peaks of one sample, with one Fermi level, in the limit of few defects. A defect that moves the Fermi level also moves all the peaks together, which isn't counted. A charged defect's own potential is counted, with no screening by free carriers or by a nearby defect of the other sign. The initial-state part is from the Kohn–Sham core level in the ground state, and the screening part is the rest, which is negative where the electrons screen the hole better than at the reference. The final state is the one that an SCF with a closed shell reached, and there are no satellites, widths or intensities. Few atoms lie beside a dilute defect, so a shift doesn't show that its peak could be seen. A small v is a vacancy.", "lab_check": "This method missed its lab check, whose mark was a mean miss of 25%. On 36 shifts of a host's atom with one or two known bonds changed, r²SCAN's mean miss was 0.63 eV, or 56% of the measured shifts' mean size (59% in HSE06 and 52% in PBEsol). Of the 34 that were measured at 0.3 eV or more, it gave 33 the right sign and 1 almost no shift, but it gave the smaller shift of Si–H in silicon the wrong sign. All are lines of O, C, Si, Ge or As, so no metal's line was checked, and none was measured at a lone defect in a bulk crystal. They are of the same bond at a surface, at an interface or in a film, where its strain, screening and charge differ. Our shift was too large in 13 of the 14 where our defect was charged (mostly O–H), and too small in 15 of the 22 where it was neutral. On 6 shifts between two forms of a guest, mostly in heavily doped or implanted samples, r²SCAN's mean miss was 2.55 eV (89%), with every sign right. Most of that miss is from two shifts in SiO₂ between forms of opposite charge, which it made about 2.5 times too large.", "known_error": "In our tests in r²SCAN, a cell about twice as large moved 35 shifts at 16 charged defects by a mean 0.02 eV (1.5% of their mean size) and at most 0.08, and 12 shifts at 6 neutral ones by a mean 0.04 eV (6%) and at most 0.15, at a deep defect in silicon. A cutoff of 600 eV with harder PAW files for the light elements moved 20 shifts by a mean 0.01 eV (0.7%). Like atoms' core levels in the perfect cells differ by up to 0.04 eV, and mostly by under 0.01, so a shift of under 0.1 eV means little. Searching 61 defects again, with three times the random moves, found a lower state at 7 of their 183 stable charges (4%).", "notes": ["In our test on one pair of gas molecules, the frozen core of this PAW file for B made the B 1s shift 7% larger than all-electron ΔSCF's in PySCF.", "In our tests on a few gas molecules, the frozen core of this PAW file for Si made Si 2p shifts about 10% larger than all-electron ΔSCF's in PySCF with bonds to F or Cl, and about 20% with bonds to O."], "lines": [{"line": "B 1s", "atom": "B1", "which": "the defect's own B", "neighbours_in_r²SCAN": "4 Si at 1.84 to 1.97 Å", "Bader_charge_in_r²SCAN_e": -2.57, "against": "the line of B_Si(-1) in the same crystal", "shift_eV": {"r²SCAN": -2.32, "HSE06": -2.35, "PBEsol": -2.08}, "agreement_between_methods": "The three methods agree on the sign. They span 0.27 eV, or 12% of their mean size.", "parts_in_r²SCAN_eV": {"initial_state": -2.06, "screening": -0.26}, "alignment_and_images_included_in_r²SCAN_eV": 1.04, "reference_sites_in_r²SCAN": [{"neighbours": "4 C at 1.77 to 1.78 Å", "Bader_charge_e": 1.7}]}, {"line": "F 1s", "atom": "F2", "which": "the defect's own F", "neighbours_in_r²SCAN": "3 Si at 1.82 to 2.30 Å", "Bader_charge_in_r²SCAN_e": -0.93, "against": "the line of F_C(+1) in the same crystal", "shift_eV": {"r²SCAN": 0.43, "HSE06": 0.47, "PBEsol": 0.36}, "agreement_between_methods": "The three methods agree on the sign. They span 0.11 eV, or 26% of their mean size.", "parts_in_r²SCAN_eV": {"initial_state": 0.82, "screening": -0.39}, "alignment_and_images_included_in_r²SCAN_eV": 0.3, "reference_sites_in_r²SCAN": [{"neighbours": "2 Si at 1.79 to 1.80 Å", "Bader_charge_e": -0.99}]}, {"line": "Si 2p", "atom": "Si4", "which": "the Si whose bonds the defect changes most, or one of several such, which is on or near a site of its own, 1.8 Å from the nearest part of the defect", "neighbours_in_r²SCAN": "2 C at 1.82 to 1.83 Å and 1 B at 1.84 Å", "Bader_charge_in_r²SCAN_e": 2.4, "against": "the line of Si on the same kind of site in the perfect crystal", "shift_eV": {"r²SCAN": 0.54, "HSE06": 0.67, "PBEsol": 0.55}, "shift_from_the_mean_line_of_all_its_sites_eV": {"r²SCAN": 0.52, "HSE06": 0.65, "PBEsol": 0.53}, "agreement_between_methods": "The three methods agree on the sign. They span 0.13 eV, or 22% of their mean size.", "parts_in_r²SCAN_eV": {"initial_state": 0.8, "screening": -0.26}, "alignment_and_images_included_in_r²SCAN_eV": 0.64, "reference_sites_in_r²SCAN": [{"is_this_atom's": true, "share": 0.5, "neighbours": "4 C at 1.88 to 1.89 Å", "Bader_charge_e": 2.74, "shift_from_the_mean_eV": -0.02}, {"share": 0.5, "neighbours": "4 C at 1.89 to 1.90 Å", "Bader_charge_e": 2.73, "shift_from_the_mean_eV": 0.02}]}], "structure_in_r²SCAN": {"shape": "One B lies on a 4-fold site of C, with 4 Si at 1.84 to 1.97 Å. One F lies 0.30 Å from a 4-fold site of C, with 3 Si at 1.82 to 2.30 Å. Those two atoms are 3.34 Å apart. The site of C that holds B is of kind 2 of 2, which has 4 Si at 1.89 Å in the perfect crystal. The site of C that holds F is of kind 1 of 2, which has 4 Si at 1.88 to 1.90 Å in the perfect crystal.", "largest_force_eV_per_Å": 0.03, "triplet_above_the_closed_shell_at_this_structure_and_k_point_eV": 1.91, "nearest_and_most_shifted_atoms": {"columns": "atom, x, y and z (Å from the defect's middle), Bader charge (e), and initial-state shift (eV; B 1s, C 1s, F 1s and Si 2p) from its own site in the perfect crystal, or for one of the defect's own atoms from its reference", "rows": ["B1 0.782 -0.450 1.403 -2.57 -2.06", "F2 -0.782 0.451 -1.403 -0.93 +0.82", "Si3 -0.715 0.412 -3.217 +2.81 +1.76", "Si4 1.132 -0.650 -0.394 +2.40 +0.80", "Si5 0.852 1.347 2.052 +2.60 +0.06", "Si6 -0.740 -1.409 2.050 +2.60 +0.08", "Si7 2.402 -1.384 2.029 +2.55 +0.22", "Si8 -0.707 2.502 -0.371 +2.67 +1.75", "Si9 -2.527 -0.639 -0.372 +2.67 +1.75", "C10 -2.253 -0.481 -3.644 -2.73 +0.90", "C11 -0.709 2.190 -3.645 -2.73 +0.88", "C12 0.831 -0.479 -3.634 -2.73 +0.93", "C13 -2.253 3.073 -1.120 -2.72 +1.13", "C14 -3.794 0.415 -1.119 -2.72 +1.14", "C15 -0.725 2.212 1.413 -2.73 +1.01", "C16 -2.280 -0.477 1.411 -2.72 +1.03", "C17 -2.238 -2.260 -1.119 -2.72 +1.16", "C18 0.839 3.066 -1.118 -2.72 +1.15"]}, "references": {"B_Si(-1)": "One B lies on a 4-fold site of Si, with 4 C at 1.77 to 1.78 Å. The site of Si that holds B is of kind 2 of 2, which has 4 C at 1.89 to 1.90 Å in the perfect crystal.", "F_C(+1)": "One F lies 0.86 Å from a 4-fold site of C, with 2 Si at 1.79 to 1.80 Å. The site of C that holds F is of kind 2 of 2, which has 4 Si at 1.89 Å in the perfect crystal."}, "primitive_cell_Å": ["3.0779 0.0000 0.0000", "-1.5390 2.6655 0.0000", "0.0000 0.0000 10.0772"], "supercell_matrix": [[0, 4, 0], [2, -1, -1], [-5, -2, 0]], "nearest_image_Å": 12.3}, "run_times": ["r²SCAN relaxation in VASP, with core levels and a triplet's single point, 3 runs (160 atoms): 277 to 634 s each on 16 vCPUs (AMD EPYC).", "r²SCAN relaxation of the perfect cell in VASP, with core levels and Bader charges (160 atoms): 369 s on 16 vCPUs (AMD EPYC).", "r²SCAN single point in VASP, and its Bader charges in critic2, 4 runs (160 atoms): 138 to 231 s each on 16 vCPUs (AMD EPYC).", "r²SCAN single points without a core hole and with each, in VASP, from a semilocal warm-up, 5 runs (160 atoms): 379 to 752 s each on 16 vCPUs (AMD EPYC, Intel Xeon).", "HSE06 single point without a core hole, in VASP, from a semilocal warm-up, 4 runs (160 atoms): 336 to 651 s each on 16 vCPUs (AMD EPYC, Intel Xeon).", "HSE06 single point with a core hole, in VASP, from a semilocal warm-up, 9 runs (160 atoms): 380 to 755 s each on 16 vCPUs (AMD EPYC).", "PBEsol single points without a core hole and with each, in VASP, from a semilocal warm-up, 5 runs (160 atoms): 191 to 564 s each on 16 vCPUs (AMD EPYC).", "PBEsol single point without a core hole, in VASP, from a semilocal warm-up (160 atoms): 72 s on 16 vCPUs (AMD EPYC)."]}